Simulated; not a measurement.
{"formula": "Pd3Pt7", "space_group": "C2/m", "property": "plasma frequency and Fermi velocity", "method": {"name": "r²SCAN", "program": "The DFT code and BoltzTraP2 26.3.1", "known_error": "In our tests on 28 metals, its plasma frequencies missed the measured ones by 13% in the median and were mostly too high, most of all in the magnets Fe and FeSn, at 1.7 and 2.6 times the measured."}, "notes": ["These are the figures of the magnetic order that is given, and can change much with that order."], "caution": "Some of these results are doubtful; see the notes after them.", "values": {"plasma_frequency_eV": null, "rms_fermi_velocity_1e5_m_per_s": null, "resistivity_times_mean_free_path_1e-16_ohm_m2": null, "spin_polarisation_of_current_percent": null}, "structure": {"cell": {"a": 14.148, "b": 3.927, "c": 5.56, "beta": 101.32}, "sites": [["Pd", "2a", 0, 0, 0], ["Pd", "4i", 0.2012, 0, 0.5998], ["Pt", "2c", 0, 0, 0.5], ["Pt", "4i", 0.1998, 0, 0.0979], ["Pt", "4i", 0.4003, 0, 0.2023], ["Pt", "4i", 0.4001, 0, 0.7016]], "relaxed_in": "r²SCAN", "starting_structure": "a calculated one from the Alexandria database"}, "ground_state": {"method": "r²SCAN", "program": "dft", "energy_above_hull_meV_per_atom": 4, "magnetic_order": "ferromagnetic", "kind_of_order_is_decided_in_this_method": false}, "notes_on_the_results": {"notes": ["The sums over the Fermi surface are at 300 K, without spin–orbit coupling. The plasma frequency is Drude's, unscreened. All electrons are taken to have one mean free path λ, which isn't calculated. Correlations that make electrons heavier are left out. The figures below failed a check, so they are only a guide, and aren't given as values.", "The plasma frequency is 6.06 eV at 5° from c, 5.74 at 5° from the normal to the bc plane and 5.60 along b, with a root mean square of 5.80. The root-mean-square velocity is 3.43 × 10⁵ m/s.", "The resistivity times λ is 5.52 × 10⁻¹⁶ Ω m² along c, 6.28 along b and 6.39 normal to the bc plane, with a harmonic mean of 6.04.", "The mean plasma frequency is 4.07 eV for the majority spin and 4.14 eV for the minority spin, which add in squares. In these sums the two spins have 0.67 and 0.99 states per eV and atom, with root-mean-square velocities of 3.79 and 3.17 × 10⁵ m/s. With one relaxation time, the current's spin polarisation is 2%, in favour of the minority spin.", "These figures aren't settled: between the two densest k-meshes that were used, the lowest, the middle and the highest plasma frequency differ by 0.40, 0.35 and 0.35 eV, and their root mean square by 6%.", "These figures fail our check of the slopes at some points, where the interpolated ones are about 12% too shallow.", "The remaining notes are on the crystal's structure and ground state.", "The magnetic order is undecided, since the lowest states are too close to rank with confidence. DFT often gives a metal weak moments that the real one lacks, so this one's may not be real.", "The moments vanish in a run with spin–orbit coupling, so the magnetic order that is given may exist only without it."]}, "run_times": {"this_property": ["r²SCAN single point with band energies, 38 runs (10 atoms, 648 k-points, spin-polarised): from 24 s (bands at 393 k-points) to 86 s (bands at 320 k-points) on 16 vCPUs, summing to 25 min.", "BoltzTraP2, band interpolation and Boltzmann transport, 4 runs (10 atoms): from 14 s (29 bands, 164 irreducible k-points) to 63 s (29 bands, 2,871 irreducible k-points) on 4 vCPUs (AMD EPYC), summing to 2.1 min.", "BoltzTraP2, band interpolation and Boltzmann transport (10 atoms, 29 bands, 8,251 irreducible k-points): 4.0 min on 32 vCPUs (AMD EPYC).", "Together these used 8.8 vCPU-hours."]}}